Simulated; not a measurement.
{"formula": "CoNiPd2", "space_group": "P4/mmm", "property": "plasma frequency and Fermi velocity", "method": {"name": "r²SCAN", "program": "The DFT code and BoltzTraP2 26.3.1", "known_error": "In our tests on 28 metals, its plasma frequencies missed the measured ones by 13% in the median and were mostly too high, most of all in the magnets Fe and FeSn, at 1.7 and 2.6 times the measured."}, "notes": ["BoltzTraP2 interpolated the bands from 343 irreducible k-points. The sums over the Fermi surface are at 300 K, without spin–orbit coupling. The plasma frequency is Drude's, unscreened. All electrons are taken to have one mean free path λ, which isn't calculated. Correlations that make electrons heavier are left out.", "These are the figures of the magnetic order that is given, and can change much with that order.", "The remaining notes are on the crystal's structure and ground state.", "r²SCAN puts the magnetic metals Cr, Fe and Co too low in energy beside many of their compounds, so one that has been made can seem unstable, most of all where that element is among its competing phases.", "r²SCAN can give a metal moments that are too large, or that the real one lacks, and can choose the wrong order."], "structure": {"cell": {"a": 3.932, "c": 3.403}, "sites": [["Co", "1a", 0, 0, 0], ["Ni", "1c", 0.5, 0.5, 0], ["Pd", "2e", 0, 0.5, 0.5]], "relaxed_in": "r²SCAN", "starting_structure": "a calculated one from the Alexandria database"}, "values": {"plasma_frequency_eV": 6.47, "rms_fermi_velocity_1e5_m_per_s": 4.68, "resistivity_times_mean_free_path_1e-16_ohm_m2": 7.06, "lowest_plasma_frequency_eV": 6.2, "highest_plasma_frequency_eV": 6.99, "resistivity_times_mean_free_path_along_best_axis_1e-16_ohm_m2": 5.77, "resistivity_times_mean_free_path_along_worst_axis_1e-16_ohm_m2": 7.94, "spin_polarisation_of_current_percent": 28}, "ground_state": {"method": "r²SCAN", "program": "dft", "energy_above_hull_meV_per_atom": 55, "magnetic_order": "ferromagnetic"}, "notes_on_the_results": {"notes": ["The plasma frequency is 6.20 eV in the ab plane and 6.99 along c, with a root mean square of 6.47.", "The resistivity times λ is 7.94 × 10⁻¹⁶ Ω m² in the ab plane and 5.77 along c, with a harmonic mean of 7.06.", "The mean plasma frequency is 5.19 eV for the majority spin and 3.87 eV for the minority spin, which add in squares. In these sums the two spins have 0.12 and 0.85 states per eV and atom, with root-mean-square velocities of 10.7 and 2.98 × 10⁵ m/s. With one relaxation time, the current's spin polarisation is 28%, in favour of the majority spin."]}, "run_times": {"this_property": ["r²SCAN single point with band energies, 3 runs (4 atoms, 4,056 k-points, spin-polarised): from 7 s (bands at 140 k-points) to 13 s (bands at 320 k-points) on 16 vCPUs, summing to 27 s.", "BoltzTraP2, band interpolation and Boltzmann transport, 2 runs (4 atoms, 12 bands): 19 s (140 irreducible k-points) and 23 s (343 irreducible k-points) on 4 vCPUs.", "Together these used 10 vCPU-minutes."]}}